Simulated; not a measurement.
{"formula": "FeGe", "space_group": "Pnma", "property": "orbital make-up of the electronic states", "method": {"name": "r²SCAN, with Löwdin's projections of the states", "program": "our DFT code", "known_error": "In our tests on 61 crystals, our DFT code and VASP agreed within 0.05 eV on a centre and 1 point on a share nine times in ten, but another choice of orbitals often changes a share by 10 to 60% of itself, and typically moves a centre by 0.1 eV, or by 0.3 for an early metal's d and 0.7 for a metal's p."}, "notes": ["Our DFT code projects the states on free atoms' orbitals, made orthogonal by Löwdin's method, and our own script averages over energy, so counts and shares are approximate.", "A shell's centre is the mean energy of the middle 80% of its filled states, over all its element's atoms, and its marks are the means around their 10% and 90% points. Its count includes its share of the bonds, so a formally empty shell has one too.", "Energies are from the Fermi level, and states are counted down to −12 eV, or −17 for Ge 4s and Ge 4p. A shell may have gaps between its marks, so its centre is a mean and needn't be a level. Weight in a distant band can pull a mark far out, and the centre too.", "Densities of states are of both spins, and are converged to about 5%, except beside narrow peaks and in dips. Those at the Fermi level are averaged over about 0.1 eV, so beside a steep edge they take in its tail.", "The rest of the states lies in shells that aren't named, such as most elements' outer s, or in no orbital, as between the atoms. Most metals' empty p shells aren't projected on, so their neighbours' counts and shares take in part of that weight.", "The remaining notes are on the crystal's structure and ground state.", "r²SCAN puts the magnetic metals Cr, Fe and Co too low in energy beside many of their compounds, so one that has been made can seem unstable, most of all where that element is among its competing phases.", "r²SCAN can give a metal moments that are too large, or that the real one lacks, and can choose the wrong order."], "caution": "The crystal's structure or ground state is in some doubt; see the notes after the results.", "structure": {"cell": {"a": 5.67, "b": 3.259, "c": 5.979}, "sites": [["Fe", "4c", 0.0055, 0.25, 0.1705], ["Ge", "4c", 0.1767, 0.25, 0.5772]], "relaxed_in": "r²SCAN", "starting_structure": "a calculated one from the Alexandria database"}, "values": {"filled_shells": {"Fe 3d": {"electrons_per_atom": 6.8, "centre_eV": -2.65, "lower_mark_eV": -4.6, "upper_mark_eV": -0.9}, "Ge 4s": {"electrons_per_atom": 1.5, "centre_eV": -9.0, "lower_mark_eV": -11.8, "upper_mark_eV": -3.6}, "Ge 4p": {"electrons_per_atom": 2.9, "centre_eV": -3.85, "lower_mark_eV": -8.2, "upper_mark_eV": -1.3}}, "states_at_the_fermi_level_per_eV_per_atom": 0.33, "mean_states_per_eV_per_atom_in_ranges_from_the_fermi_level": {"−1.5 to 0 eV": 0.64, "−0.3 to 0 eV": 0.39, "0 to 0.3 eV": 0.57, "0 to 1.5 eV": 0.65}, "shares_at_the_fermi_level_percent": {"Fe 3d": 68, "Ge 4p": 22, "Ge 4s": 6, "the rest": 4}, "states_at_the_fermi_level_per_eV_per_atom_of_its_element": {"Fe 3d": 0.45, "Ge 4s": 0.039, "Ge 4p": 0.15}}, "ground_state": {"method": "r²SCAN", "program": "our DFT code", "energy_above_hull_meV_per_atom": 113, "magnetic_order": "ferromagnetic"}, "notes_on_the_results": {"notes": ["Within 1.5 eV of the Fermi level the density of states, per eV and atom and averaged over about 0.1 eV, is highest (0.97) at the lower end of that range. Within 1.5 eV of the Fermi level it is lowest (0.32) at −0.05 eV.", "The remaining notes are on the crystal's structure and ground state.", "Another structure of this formula, one from the Materials Project in space group P6/mmm, lies 54 meV per atom below the crystal."]}, "run_times": {"this_property": ["Our DFT code, r²SCAN single point with density of states (8 atoms, 396 k-points, 2,640-point k-mesh for the density of states, spin-polarised): 51 s on 16 vCPUs (AMD EPYC)."]}}